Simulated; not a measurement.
{"formula": "Tl3BeCl5", "space_group": "I4/mcm", "property": "effective masses", "method": {"name": "r²SCAN+rVV10 without spin–orbit coupling or phonons, as the bare bands' conductivity masses, averaged over each edge's carriers at 300 K", "program": "The DFT code and BoltzTraP2 26.3.1", "known_error": "Without spin–orbit coupling, masses in compounds of Tl, Pb, Bi, Po or At can be far off, and in our tests on two lead chalcogenides were about four times the measured ones or more."}, "notes": ["A carrier's mass is the harmonic mean over directions.", "The distance to the next band is the least at one k-point, among the states within 0.1 eV of the edge.", "Spin–orbit coupling on its heavy atoms can change the masses markedly.", "Spin–orbit coupling splits a degenerate valence top, and can make the holes' density-of-states mass lighter.", "Coordinates of k are in the reciprocal axes of the conventional cell.", "The remaining notes are on the crystal's structure and ground state.", "Without spin–orbit coupling, the gap in r²SCAN+rVV10 of a halide of Tl or Pb is typically about 10% too narrow.", "With spin–orbit coupling a gap in r²SCAN+rVV10 is usually too narrow, so it needn't be nearer the real one than the gap without."], "structure": {"cell": {"a": 8.385, "c": 13.364}, "sites": [["Tl", "4a", 0, 0, 0.25], ["Tl", "8h", 0.1619, 0.6619, 0], ["Be", "4b", 0, 0.5, 0.25], ["Cl", "4c", 0, 0, 0], ["Cl", "16l", 0.1387, 0.6387, 0.3386]], "relaxed_in": "r²SCAN+rVV10", "starting_structure": "a calculated one from the Alexandria database"}, "values": {"electron_mass_mₑ": 0.7, "electron_masses_by_direction_mₑ": {"in the ab plane": 0.6, "along c": 1.0}, "electron_density_of_states_mass_mₑ": 1.1, "effective_density_of_conduction_states_at_300_K_per_cm3": 2.9e+19, "conduction_bottom_at": "zone-boundary point k = (0.5, 0.5, 0)", "distance_to_the_next_conduction_band_eV": 0.29, "hole_mass_mₑ": 1.9, "hole_masses_by_direction_mₑ": {"in the ab plane": 1.4, "along c": 8.0}, "hole_density_of_states_mass_mₑ": 7.6, "effective_density_of_valence_states_at_300_K_per_cm3": 5.3e+20, "valence_top_at": "zone-boundary point k = (0, 0, 1)", "distance_to_the_next_valence_band_eV": 0.0}, "ground_state": {"method": "r²SCAN+rVV10", "program": "dft", "energy_above_hull_meV_per_atom": 0, "magnetic_order": "none"}, "notes_on_the_results": {"notes": ["Two bands meet at the valence top, to within 5 meV."]}, "run_times": {"this_property": ["r²SCAN+rVV10 single point with band energies, 6 runs (18 atoms, 3×3×3 k-mesh): from 7 s (bands at 18 k-points) to 41 s (bands at 320 k-points) on 16 vCPUs, summing to 2.2 min.", "r²SCAN+rVV10 single point with band energies (18 atoms, 3×3×3 k-mesh, bands at 1 k-point): 9 s on 4 vCPUs (Intel Xeon).", "BoltzTraP2, band interpolation and Boltzmann transport (18 atoms, 6 bands, 620 irreducible k-points): 14 s on 4 vCPUs (AMD EPYC).", "Together these used 37 vCPU-minutes."]}}